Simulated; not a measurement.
{"material": "amorphous Hf oxynitride with 46% N", "nominal_atomic_percent": {"Hf": 38.08, "N": 28.48, "O": 33.44}, "how_its_cells_were_made": "The learned potential PET-MAD-S 1.6 cooled 6 melts of about 98 atoms (starting temperature 4500 K) at 98 to 300 K/ps, with its pressure corrected to DFT's, to 45% of their starting temperature, and then to 300 K in a few ps. VASP, in r²SCAN+rVV10 without spin, then relaxed each glass's atoms and volume at 0 K. Springs kept the hot anions from pairing. So fast a quench leaves more disorder than a real glass has, and the composition may really crystallise or unmix.", "cell": "Number 6 of 6. One cell's values scatter about the glass's.", "atoms_in_the_cell": {"Hf": 38, "N": 28, "O": 34}, "structure": {"method": "A learned potential's quench, last relaxed in r²SCAN+rVV10 by our DFT code.", "cubic_cell_side_angstrom": 10.923, "positions_angstrom": {"Hf": [[10.91, 9.88, 6.69], [0.78, 1.28, 9.33], [0.53, 4.2, 0.89], [7.06, 9.97, 10.44], [1.88, 8.43, 4.7], [9.3, 1.24, 1.6], [7.27, 7.47, 2.48], [7.73, 1.95, 9.1], [7.47, 8.34, 7.71], [5.35, 4.95, 3.25], [3.2, 9.24, 7.27], [10.46, 6.67, 6.58], [4.12, 0.3, 4.7], [9.37, 4.87, 8.92], [10.25, 8.87, 9.51], [2.92, 4.21, 9.82], [4.79, 9.66, 2.02], [5.18, 8.18, 5.07], [6.63, 0.27, 6.74], [7.38, 5.61, 5.66], [3.17, 9.73, 10.44], [4.75, 2.98, 6.36], [2.23, 4.29, 3.75], [0.82, 10.04, 1.5], [1.68, 3.92, 6.94], [8.31, 4.65, 1.19], [5.74, 4.1, 0.06], [5.27, 7.13, 10.72], [4.29, 1.38, 9.36], [9.8, 2.62, 6.56], [3.35, 1.78, 1.83], [1.72, 6.99, 9.31], [10.33, 7.24, 3.47], [1.31, 1.28, 5.14], [9.02, 10.25, 4.19], [9.98, 4.32, 3.85], [7.08, 2.43, 4.0], [2.29, 6.83, 1.76]], "N": [[9.66, 3.23, 1.98], [2.58, 0.2, 9.0], [5.8, 1.93, 8.09], [1.85, 5.73, 0.06], [1.91, 10.23, 5.88], [1.21, 3.06, 10.21], [9.31, 6.1, 5.0], [3.38, 7.78, 5.95], [3.77, 8.08, 0.93], [8.87, 6.04, 2.45], [8.06, 0.83, 3.16], [4.66, 5.36, 9.93], [7.52, 3.84, 10.03], [0.72, 5.43, 2.74], [10.61, 4.62, 7.21], [7.29, 10.3, 8.5], [4.16, 2.7, 0.02], [10.58, 8.72, 5.08], [8.58, 3.43, 5.05], [5.75, 1.48, 5.25], [6.27, 5.86, 1.23], [0.65, 3.29, 4.9], [1.13, 8.29, 2.65], [5.95, 4.18, 5.14], [6.35, 6.58, 4.06], [4.93, 9.97, 6.32], [5.0, 10.65, 10.57], [2.63, 10.77, 1.23]], "O": [[10.57, 0.09, 2.83], [4.85, 0.67, 2.72], [10.6, 6.73, 9.05], [0.83, 2.0, 7.28], [10.81, 0.51, 0.22], [3.67, 9.29, 3.76], [9.47, 8.42, 7.59], [3.47, 8.15, 9.09], [7.83, 9.8, 5.8], [6.14, 9.11, 3.45], [6.66, 3.53, 2.27], [8.9, 8.67, 2.94], [9.84, 5.06, 10.86], [3.32, 3.1, 8.12], [8.21, 1.56, 7.09], [3.14, 4.33, 5.64], [8.27, 6.02, 7.62], [2.41, 0.97, 3.59], [3.5, 5.92, 3.1], [3.19, 1.71, 5.88], [1.06, 8.78, 10.63], [8.91, 9.06, 10.83], [9.59, 2.76, 8.73], [10.26, 0.63, 5.57], [7.95, 0.92, 10.9], [10.47, 10.66, 8.59], [1.78, 3.07, 2.08], [4.02, 3.34, 3.14], [1.03, 6.57, 5.21], [6.33, 7.27, 6.51], [6.64, 7.93, 9.47], [2.18, 5.43, 8.23], [6.38, 8.67, 1.02], [1.12, 8.44, 7.79]]}}, "density": {"method": "The volume that VASP's r²SCAN+rVV10 gave after the learned potential's quench.", "known_error": "It was 4% from the measured density (root mean square) in 45 oxide glasses and dense films.", "g_per_cm3": 9.83}, "thermal_conductivity": {"method": "Calculated by the harmonic theory of Allen and Feldman, in r²SCAN+rVV10 without spin, by our plane-wave PAW DFT code. That relaxed the cell's atoms again at its volume, to 0.003 eV/Å, and found its force constants by perturbation theory, at 500 eV and Γ. They were interpolated to 4×4×4 wavevectors, with the long-ranged forces of the Born charges. A mode's diffusivity sums its couplings to the others by the heat flux, and we gave that sum's delta function a Gaussian's standard deviation of 1.1 meV, which is four spacings of the lower half of the modes. The modes have Bose–Einstein statistics, and the structure is frozen at every temperature. Anharmonicity, the long free paths of sound waves, any electrons' heat and a film's interfaces are left out.", "known_error": "It usually reads low, and it failed its check on films. For about 55 bulk oxide glasses at room temperature, it gave a median 0.8 of the measured value, and 0.65 to 1.1 for eight in ten. About a quarter of those were measured as diffusivities, which we multiplied by our own heat capacities. For 19 oxide and nitride films the median was 0.8 too, but that range was 0.5 to 1.6, and it predicted the changes between one laboratory's films no better than assuming none. In–Zn and In–Ga–Zn oxides read 0.45 to 0.75, and no oxide of Hf or Zr could be checked. Other temperatures are nearly unchecked, and the cold values can be much lower still, as Si₃N₄'s was at 100 K.", "at_300_k_w_per_m_k": 0.774, "along_x_y_and_z_at_300_k_w_per_m_k": [0.821, 0.739, 0.763], "by_temperature_w_per_m_k": {"100 K": 0.392, "150 K": 0.529, "200 K": 0.637, "250 K": 0.716, "300 K": 0.774, "400 K": 0.848, "500 K": 0.889, "600 K": 0.914}}, "dielectric_response": {"method": "Perturbation theory in r²SCAN+rVV10 by our DFT code, on a shifted 2×2×2 mesh, with the ions' part from the harmonic modes at Γ. One soft mode can dominate that part in a cell.", "known_error": "These weren't themselves checked against measurements. In 356 oxide cells both constants were a median 2% above those of a method in VASP, whose static constant erred by about 25% against measured oxides. That one was 1.6 to 1.8 times too high for five of nine films with much La or Zr, and only 0.4 to 0.6 of the four highest measured constants, those of Nb₂O₅, SrTa₂O₆, LaLuO₃ and a bismuth borate.", "electronic_dielectric_constant": 5.73, "static_dielectric_constant": 22.5, "mean_born_charges_e": {"Hf": 4.83, "N": -3.29, "O": -2.69}}, "notes_on_the_results": {"remarks": ["2 of the 6 melts showed Bragg peaks at first, and ended amorphous only when cooled again, faster."]}, "run_times": ["r²SCAN+rVV10 relaxation, perturbation theory with a field and Allen–Feldman sums in our DFT code (100 atoms): 984 s on 16 vCPUs (AMD EPYC)."]}